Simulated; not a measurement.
{"formula": "C14H9Cl2N", "space_group": "P-1", "property": "band gap", "method": {"name": "HSE06, without phonons or spin–orbit coupling, but for the values that name the coupling", "program": "dft", "known_error": ""}, "notes": ["HSE06's band edges were sought on its k-mesh, at points where the ground state's bands lie at or near their edges, and where its own levels pointed to a narrower gap. So a place that symmetry doesn't fix is usually taken from those bands, and is only rough.", "Coordinates of k are in the reciprocal axes of the conventional cell."], "structure": {"cell": {"a": 6.801, "b": 8.074, "c": 10.525, "alpha": 78.08, "beta": 76.53, "gamma": 85.67}, "sites": [["C", "2i", 0.0116, 0.1778, 0.3211], ["C", "2i", 0.0451, 0.2487, 0.5317], ["C", "2i", 0.0784, 0.3113, 0.7271], ["C", "2i", 0.0947, 0.1065, 0.208], ["C", "2i", 0.1153, 0.61, 0.2465], ["C", "2i", 0.1308, 0.1775, 0.4156], ["C", "2i", 0.154, 0.6802, 0.4519], ["C", "2i", 0.1886, 0.7504, 0.6579], ["C", "2i", 0.1962, 0.5328, 0.128], ["C", "2i", 0.2297, 0.6087, 0.339], ["C", "2i", 0.2685, 0.682, 0.5488], ["C", "2i", 0.2888, 0.0383, 0.1888], ["C", "2i", 0.3284, 0.1082, 0.3934], ["C", "2i", 0.4065, 0.0394, 0.282], ["H", "2i", 0.003, 0.1066, 0.1363], ["H", "2i", 0.0794, 0.482, 0.0933], ["H", "2i", 0.2761, 0.7511, 0.7316], ["H", "2i", 0.312, 0.4357, 0.1453], ["H", "2i", 0.3503, 0.9822, 0.1022], ["H", "2i", 0.3812, 0.5519, 0.3236], ["H", "2i", 0.4223, 0.6301, 0.5319], ["H", "2i", 0.4168, 0.1095, 0.4662], ["H", "2i", 0.442, 0.017, 0.7323], ["N", "2i", 0.1573, 0.2462, 0.6227], ["Cl", "2i", 0.2292, 0.2986, 0.8434], ["Cl", "2i", 0.3224, 0.6908, 0.9882]], "relaxed_in": "r²SCAN+rVV10", "starting_structure": "a measured one from the Crystallography Open Database"}, "values": {"band_gap_eV": 3.32, "gap_type": "indirect", "valence_top_at": "Γ", "conduction_bottom_at": "near k = (−0.44, 0.22, 0.17)", "least_direct_gap_eV": 3.4, "least_direct_gap_at": "Γ", "band_gap_with_spin_orbit_eV": 3.32}, "ground_state": {"method": "r²SCAN+rVV10", "program": "dft", "energy_above_hull_meV_per_atom": 222, "band_gap_eV": 2.68, "magnetic_order": "none"}, "notes_on_the_results": {"notes": ["Spin–orbit coupling doesn't change the gap in r²SCAN on this structure, and so is taken not to change HSE06's.", "The remaining notes are on the crystal's structure and ground state.", "Its volume ends 6% smaller than in the measured structure from which it began. The calculation leaves out thermal and zero-point expansion."]}, "run_times": {"this_property": ["HSE06 single point with band energies (52 atoms, 24 k-points, bands at 5 k-points): 44 s on 32 vCPUs (AMD EPYC).", "r²SCAN single point, 2 runs (52 atoms): 8 s (24 k-points) and 16 s (84 k-points) on 16 vCPUs (AMD EPYC).", "r²SCAN single point with band energies, 3 runs (52 atoms, 24 k-points): from 9 s (bands at 15 k-points) to 17 s (bands at 81 k-points) on 16 vCPUs (AMD EPYC), summing to 41 s.", "r²SCAN+SOC single point with band energies (52 atoms, 24 k-points, with a search for the band edges over many further k-points): 26 s on 16 vCPUs (AMD EPYC).", "Together these used 48 vCPU-minutes.", "Of these, the runs added for a study of the band edges with spin–orbit coupling (methods run: r²SCAN, r²SCAN+SOC) used 24 vCPU-minutes.", "A calculation may also rest on runs that weren't added for it."]}}